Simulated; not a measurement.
{"formula": "NbMoPt14", "space_group": "P4/mmm", "property": "orbital make-up of the electronic states", "method": {"name": "r²SCAN, with Löwdin's projections of the states", "program": "our DFT code", "known_error": "In our tests on 61 crystals, our DFT code and VASP agreed within 0.05 eV on a centre and 1 point on a share nine times in ten, but another choice of orbitals often changes a share by 10 to 60% of itself, and typically moves a centre by 0.1 eV, or by 0.3 for an early metal's d and 0.7 for a metal's p."}, "notes": ["Our DFT code projects the states on free atoms' orbitals, made orthogonal by Löwdin's method, and our own script averages over energy, so counts and shares are approximate.", "A shell's centre is the mean energy of the middle 80% of its filled states, over all its element's atoms, and its marks are the means around their 10% and 90% points. Its count includes its share of the bonds, so a formally empty shell has one too.", "Energies are from the Fermi level, and states are counted down to −12 eV, or −17 for Nb 4d and Mo 4d. A shell may have gaps between its marks, so its centre is a mean and needn't be a level. Weight in a distant band can pull a mark far out, and the centre too.", "Densities of states are of both spins, and are converged to about 5%, except beside narrow peaks and in dips. Those at the Fermi level are averaged over about 0.1 eV, so beside a steep edge they take in its tail.", "The rest of the states lies in shells that aren't named, such as most elements' outer s, or in no orbital, as between the atoms. Most metals' empty p shells aren't projected on, so their neighbours' counts and shares take in part of that weight.", "These states are calculated without spin–orbit coupling, which would split Pt 5d."], "values": {"filled_shells": {"Nb 4d": {"electrons_per_atom": 4.0, "centre_eV": -3.97, "lower_mark_eV": -6.8, "upper_mark_eV": -1.0}, "Mo 4d": {"electrons_per_atom": 5.0, "centre_eV": -3.62, "lower_mark_eV": -6.7, "upper_mark_eV": -0.6}, "Pt 5d": {"electrons_per_atom": 8.9, "centre_eV": -3.59, "lower_mark_eV": -6.3, "upper_mark_eV": -0.8}}, "states_at_the_fermi_level_per_eV_per_atom": 0.82, "mean_states_per_eV_per_atom_in_ranges_from_the_fermi_level": {"−1.5 to 0 eV": 1.04, "−0.3 to 0 eV": 1.01, "0 to 0.3 eV": 0.73, "0 to 1.5 eV": 0.72}, "shares_at_the_fermi_level_percent": {"Pt 5d": 82, "Mo 4d": 8, "Nb 4d": 3, "the rest": 7}, "states_at_the_fermi_level_per_eV_per_atom_of_its_element": {"Nb 4d": 0.37, "Mo 4d": 1.11, "Pt 5d": 0.77}}, "structure": {"cell": {"a": 5.567, "c": 7.932}, "sites": [["Nb", "1a", 0, 0, 0], ["Mo", "1c", 0.5, 0.5, 0], ["Pt", "1b", 0, 0, 0.5], ["Pt", "1d", 0.5, 0.5, 0.5], ["Pt", "2e", 0, 0.5, 0.5], ["Pt", "2f", 0, 0.5, 0], ["Pt", "8r", 0.2511, 0.2511, 0.2417]], "relaxed_in": "r²SCAN", "starting_structure": "a calculated one from the Alexandria database"}, "ground_state": {"method": "r²SCAN", "program": "our DFT code", "energy_above_hull_meV_per_atom": 38, "magnetic_order": "none"}, "notes_on_the_results": {"notes": ["Within 1.5 eV of the Fermi level the density of states, per eV and atom and averaged over about 0.1 eV, is highest (1.17) at −0.60 eV. Within 1.5 eV of the Fermi level it is lowest (0.52) at +0.40 eV."]}, "run_times": {"this_property": ["Our DFT code, r²SCAN single point with density of states (16 atoms, 245 k-points, 1,296-point k-mesh for the density of states): 78 s on 16 vCPUs (Intel Xeon)."]}}